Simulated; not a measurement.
{"formula": "Hf2TiC2", "space_group": "Pmmn", "property": "Bader charges", "method": {"name": "r²SCAN, with Bader's analysis of the density", "program": "our DFT code", "known_error": "In our tests on over 100 crystals, our DFT code's and VASP's mean charges of an element differed by 0.01 e in the median, and by about 0.3 e at most, in perchlorates, where our DFT code's match a calculation with all the electrons."}, "notes": ["Sites are numbered by element in the order of the structure's list, and are given only where an element's atoms differ by 0.05 e or more.", "A Bader charge is not an oxidation state: in a salt it's usually smaller, and in an alloy it also counts how the atoms share the space.", "Our own script averages the atoms' charges, and gives any maximum of the density on a bond between two like atoms of a non-metal or metalloid to those atoms.", "Electrons between the atoms, as in an electride, count as an atom's unless the density has a maximum there.", "The values leave out spin–orbit coupling."], "caution": "The crystal's structure or ground state is in some doubt; see the notes after the results.", "values": {"mean_charges_e": {"Hf": 1.69, "Ti": 0.96, "C": -2.17}, "charges_of_unlike_sites_e": {"Hf1": 1.97, "Hf2": 1.41, "C1": -2.14, "C2": -2.21}, "mean_basin_volumes_Å3": {"Hf": 13.5, "Ti": 15.1, "C": 14.1}}, "structure": {"origin_choice": 2, "cell": {"a": 3.222, "b": 4.605, "c": 9.459}, "sites": [["Hf", "2a", 0.25, 0.25, 0.0855], ["Hf", "2a", 0.25, 0.25, 0.75], ["Ti", "2a", 0.25, 0.25, 0.4131], ["C", "2b", 0.25, 0.75, 0.0887], ["C", "2b", 0.25, 0.75, 0.7295]], "relaxed_in": "r²SCAN", "starting_structure": "a calculated one from the Alexandria database"}, "ground_state": {"method": "r²SCAN", "program": "our DFT code", "energy_above_hull_meV_per_atom": 93, "magnetic_order": "antiferromagnetic", "kind_of_order_is_decided_in_this_method": false}, "notes_on_the_results": {"notes": ["The remaining notes are on the crystal's structure and ground state.", "The magnetic order is undecided, since the lowest states are too close to rank with confidence. DFT often gives a metal weak moments that the real one lacks, so this one's may not be real."]}, "run_times": {"this_property": ["Our DFT code, r²SCAN single point with Bader charges (20 atoms, 320 k-points, spin-polarised): 73 s on 16 vCPUs (AMD EPYC)."]}}